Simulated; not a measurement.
{"subject": "Segregation of W in place of Si to the (011) twin boundary of TiSi2 (C54)", "series": ["Guests in place of Si at the (011) twin boundary of TiSi2 (C54), in which the guest changes", "W in place of Si at the grain boundaries of TiSi2 (C54), in which the boundary changes"], "method": "Plane-wave PAW r²SCAN, at a cutoff of 360 eV, with no spin–orbit coupling, zero-point energy or entropy. The periodic cell has 192 sites and one guest for every 1.13 nm² of the boundary, 11.2 Å from its images. Its size is fixed, and its second boundary, whose atoms are held, is 12.0 Å away. The learned potential PET-MAD proposed forms at the boundary from 24 starts. r²SCAN relaxed 2 of those forms, mostly the likeliest to be lowest. The perfect crystal, in a cell of 96 sites, was searched likewise. Throughout, the perfect crystal included, the guest replaces one Si atom. It may prefer another sort of site, which isn't compared here. A guest beside a vacancy wasn't tried, and a large one may lie lower there. Relaxations ran to 0.015 eV/Å, looser than the program's default, on 4 k-points with a Gaussian smearing of 0.25 eV. Each energy is a single point on 22 k-points, at a smearing of 0.15 eV, with a search for lower electronic states, extrapolated to no smearing. In those the program solves a few k-points and interpolates to the rest, which isn't its default, and the search's trials take a coarser mesh. The other cells' meshes are about as dense. The other methods are such single points on r²SCAN's lowest structures, scaled to their own volume of TiSi2: PBEsol (330 eV, lengths × 0.996) and RPBE (330 eV, lengths × 1.0114). Neighbours are an element's atoms up to 1.25 times as far as its nearest. A segregation energy is a form's energy less that of the guest's lowest form in the perfect crystal, so a negative one means that the boundary binds it. Whether the guest would dissolve or precipitate isn't tested.", "known_errors": "In our tests on 6 cases in conducting compounds, twice the area moved the lowest segregation energy by 0.03 eV on average (3% of the mean size, and at most 0.05 eV), and the change in the work of separation by 0.02 eV on average (2% of the mean size, and at most 0.03 eV). Harder searches on other potentials found a form over 0.05 eV lower, in the bulk or at the boundary, in 1 of 20 random cases, and on the faces in 1 of 20. The wider cells were of NiAl, RuAl and TiN, the searches were in those, ZrN and TaN, and neither had a silicide or an antisite.", "lab_check": "Too few measurements could be compared to pass or fail our segregation energies in conducting compounds. Against the only one, a loosely measured free energy in NiAl, r²SCAN bound the guest too strongly, by 438% of the measured size.", "clean_boundary": {"method": "r²SCAN", "crystal": "C54", "disorientation_deg": 88.03, "energy_J_m2": 0.273, "excess_volume_A": 0.12, "work_of_separation_J_m2": 3.71, "roomiest_hole_radius_A": 2.19, "roomiest_hole_radius_in_the_bulk_A": 1.74, "repeat_in_coincidence_cells": 1, "found_by": "A search of 1,394 trials on interatomic potentials, ranked by the learned PET-MAD, varied the grains' slide, the boundary's number of atoms and its repeat, at the crystal's composition. r²SCAN relaxed the lowest candidates, and this is the lowest of those that ended soundly, or the simplest that ties with it."}, "in_the_perfect_crystal": [{"form": "in place of Si", "r²SCAN": {"site_without_the_guest": {"neighbours": "5 Si at a mean 2.66 Å and 5 Ti at a mean 2.67 Å", "Voronoi_volume_A3": 13.9}, "guest_to_neighbours_A": {"Ti": [2.58, 2.58, 2.64, 2.84, 2.85], "Si": [2.6, 2.61, 2.67, 2.67, 2.77, 2.99, 3.0]}, "guest_Voronoi_volume_A3": 14.1, "largest_move_of_the_host_A": 0.12, "guest_Bader_charge_e": -0.29}}], "at_the_boundary": [{"form": "in place of Si, 1.1 Å from the plane", "such_places_per_nm2": 14.13, "r²SCAN": {"site_without_the_guest": {"neighbours": "4 Si at a mean 2.55 Å and 5 Ti at a mean 2.67 Å", "Voronoi_volume_A3": 14.1}, "guest_to_neighbours_A": {"Si": [2.45, 2.56, 2.59, 2.65, 2.84, 3.02], "Ti": [2.57, 2.6, 2.64, 2.89, 2.93]}, "guest_Voronoi_volume_A3": 14.3, "largest_move_of_the_host_A": 0.17, "guest_Bader_charge_e": -0.27, "segregation_energy_eV": -0.32}}, {"form": "in place of Si, 2.0 Å from the plane", "such_places_per_nm2": 14.13, "r²SCAN": {"site_without_the_guest": {"neighbours": "5 Si at a mean 2.63 Å and 5 Ti at a mean 2.69 Å", "Voronoi_volume_A3": 14.1}, "guest_to_neighbours_A": {"Si": [2.56, 2.59, 2.62, 2.66, 2.72, 3.03], "Ti": [2.62, 2.66, 2.69, 2.77, 2.82]}, "guest_Voronoi_volume_A3": 14.3, "largest_move_of_the_host_A": 0.1, "guest_Bader_charge_e": -0.35, "segregation_energy_eV": -0.07}}], "lowest_form": {"segregation_energy_eV": {"r²SCAN": -0.32, "PBEsol": -0.31, "RPBE": -0.32}, "agreement": "The methods agree on the sign. In r²SCAN, PBEsol and RPBE the boundary binds the guest. They span 0.01 eV, or 3% of the largest."}, "cohesion": {"method": "The cell is parted at the weakest cut that was found for the clean boundary (others may be as weak) by 13 Å of vacuum, with a dipole correction, and relaxed. The change in the work of separation is the guest's energy on the faces less that in its lowest form at the boundary (Rice and Wang's measure), so a positive one strengthens it and a negative one embrittles it. This is ideal brittle parting, with no plasticity, and it matters only as far as the guest gathers there. r²SCAN relaxed 3 of the potential's forms on the faces.", "lab_check": "Too few measurements could be compared to pass or fail our changes to cohesion in conducting compounds. r²SCAN had the right sign for 0 of 2 guests that mechanical tests find to strengthen NiAl's boundaries, or for 2 of 2 with the guest left where the cut finds it. No other compound was checked.", "with_the_guest_in_its_lowest_form_on_or_just_under_either_face": {"form": "in place of Si, 2.3 Å beneath the outermost plane of a face that ends in Si", "r²SCAN": {"site_without_the_guest": {"neighbours": "5 Si at a mean 2.60 Å and 5 Ti at a mean 2.65 Å", "Voronoi_volume_A3": 13.5}, "guest_to_neighbours_A": {"Si": [2.54, 2.59, 2.59, 2.62, 2.72, 2.98, 3.04], "Ti": [2.59, 2.65, 2.67, 2.81, 2.91]}, "guest_Voronoi_volume_A3": 14.1, "largest_move_of_the_host_A": 1.3, "guest_Bader_charge_e": -0.36, "change_in_work_function_eV": 0.07, "segregation_energy_eV": -0.93}, "change_in_work_of_separation_eV_per_guest": {"r²SCAN": -0.61, "PBEsol": -0.81, "RPBE": -0.59}, "at_this_coverage": {"r²SCAN": {"J_m2": -0.09, "percent_of_the_clean_work": -2.3}}, "agreement": "The methods agree on the sign. In r²SCAN, PBEsol and RPBE it lowers the work of separation of the boundary. They span 0.22 eV, or 27% of the largest."}, "with_the_guest_left_where_that_cut_finds_it": "That cut misses the guest, which stays 2.3 Å under a face."}, "structure": {"about": "The lowest form at the boundary, relaxed in r²SCAN, in Å, from the guest outwards. The boundary is normal to z.", "cell": [[9.558, 5.923, 0.0], [-9.558, 5.923, 0.0], [0.0, 0.0, 23.911]], "atoms": "W 0.00 0.00 0.00; Si -0.06 0.14 2.45; Si 1.10 2.21 -0.67; Ti -1.32 1.30 -1.77; Si 2.34 -0.90 -0.67; Ti -0.07 -1.85 -1.83; Ti 1.11 -1.94 1.40; Si -2.43 -0.79 -0.70; Si 1.06 0.30 -2.62; Ti 2.32 1.09 1.33; Ti -2.39 1.06 1.33; Si -1.20 -2.77 0.19; Si -1.22 3.06 0.17; Si -1.27 -2.82 2.51; Si 1.14 -3.82 -0.67; Si -1.31 -0.73 -3.77; Ti 3.49 1.21 -1.71; Si 1.12 2.15 3.34; Si 2.33 -0.81 3.35; Si -1.28 3.11 2.48; Si -2.44 -0.82 3.34; Si -3.65 2.16 -0.68; Ti -3.68 -1.89 1.33; Si -0.07 2.27 -3.73; Ti 1.09 4.07 1.34; Si 2.33 -2.67 -2.66; Si -2.50 -2.66 -2.66; Si -3.66 0.30 -2.67; Si 3.52 -2.86 0.19; Ti -0.07 4.22 -1.72; Si 3.48 3.11 0.16; Ti -1.27 1.22 4.36; Ti -0.04 -1.75 4.37; Si 4.71 0.16 0.18; Si 2.28 3.25 -2.65; Si -4.81 0.15 0.17; Si -2.48 3.31 -2.68; Ti 1.11 -1.63 -4.65; Ti -1.28 -4.68 -1.70; Si 3.52 -2.83 2.50; Si 3.51 -0.72 -3.72; Si 1.13 -3.80 3.36; Si -0.08 -3.72 -3.75; Ti 4.70 -1.73 -1.69; Si 3.50 3.10 2.48; Ti 2.30 1.32 -4.63; Si 4.72 0.14 2.49; Si -3.65 2.14 3.33; Ti -4.84 -1.73 -1.70; Si -4.83 0.14 2.49; Si 1.14 0.29 5.32; Ti -2.47 1.34 -4.67; Si -0.07 0.41 -5.62; Ti 3.51 1.22 4.37; Si -0.07 -5.77 0.18; Ti -0.05 4.19 4.36; Ti -3.67 -1.65 -4.67; Si -0.06 -5.77 2.49; Si 5.89 2.14 -0.67; Ti 5.87 -1.88 1.33; Si -1.28 -2.56 -5.62; Si 4.70 2.24 -3.70; Si 2.33 -2.67 5.31; Ti -6.04 1.21 -1.71; Si -2.46 -2.67 5.31; Ti 1.13 4.29 -4.67; Si -3.64 0.29 5.31; Si 5.91 0.30 -2.65; Si -4.85 2.25 -3.71; Si -1.26 -0.72 6.35; Ti -1.27 -4.71 4.37; Si 2.31 3.25 5.31; Ti 4.73 -1.74 4.36; Si -1.28 3.38 -5.63; Si -2.46 3.25 5.31; Ti -4.83 -1.74 4.35; Si -0.06 2.24 6.35; Si 2.30 -0.61 -6.65; Si 3.50 -2.56 -5.61; Si 5.90 2.14 3.32; Si -2.48 -0.60 -6.66; Si -6.05 -0.73 -3.71; Si 1.13 2.35 -6.66; Si 7.11 -0.82 -0.66; Si 3.52 -0.72 6.36; Si -7.24 -0.81 -0.67; Si 4.70 0.41 -5.62; Ti 7.14 1.10 1.32; Si -0.06 -3.68 6.36; Ti -7.19 1.06 1.35; Si 3.50 3.36 -5.61; Si -4.85 0.40 -5.61; Ti -6.04 1.21 4.36; Ti 1.13 -1.64 7.31; Si 1.12 -3.57 -6.66; Ti 5.89 -1.63 -4.67; Ti -0.06 -1.54 -7.61; Ti 2.32 1.32 7.31; Ti -2.45 1.32 7.30; Ti -1.28 1.42 -7.61; Si 7.11 -0.81 3.32; Si -0.07 -5.53 -5.64; Si 5.92 0.29 5.31; Si -3.65 2.35 -6.67; Si -7.23 -0.82 3.34; Si 4.72 2.24 6.36; Si -0.06 0.40 8.26; Si -4.84 2.24 6.36; Ti -3.65 -1.65 7.31; Si -3.65 -3.57 -6.67; Ti 3.49 1.42 -7.61; Ti 1.13 4.28 7.31; Ti 7.08 1.32 -4.67; Ti -7.24 1.32 -4.67; Si 1.12 0.50 -8.64; Si -1.26 -2.56 8.26; Ti -0.06 4.38 -7.61; Si -6.04 -0.72 6.35; Si -8.42 0.30 -2.67; Ti -1.28 -4.50 -7.62; Si -1.27 3.36 8.26; Ti 4.72 -1.54 -7.61; Si 8.29 -0.70 -3.72; Ti -4.84 -1.54 -7.61; Si 2.32 -2.47 -8.64; Si -2.45 -2.47 -8.64; Si 3.51 -2.56 8.26; Si -3.66 0.50 -8.64; Si 4.72 0.40 8.26; Ti 5.91 -1.65 7.31; Si -1.28 -0.47 -9.48; Si -4.84 0.40 8.26; Si 3.51 3.36 8.26; Si 2.32 3.46 -8.64; Si 2.31 -0.61 9.30; Si -2.45 3.46 -8.64; Si -2.46 -0.61 9.30; Si 1.13 2.35 9.30; Si 7.08 -0.60 -6.66; Si -0.06 2.50 -9.48; Ti -6.06 1.42 -7.61; Si -7.25 -0.61 -6.66; Si -0.06 -5.53 8.26; Si -8.42 0.28 5.32; Si 1.13 -3.57 9.30; Si -0.06 -3.43 -9.48; Si 3.50 -0.47 -9.48; Si -3.64 2.35 9.30; Ti 7.10 1.32 7.31; Ti -7.23 1.32 7.31; Ti -0.05 -1.54 10.25; Ti -1.28 1.42 10.25; Si 8.29 -0.72 6.35; Si 5.90 0.50 -8.64; Si -3.64 -3.57 9.30; Ti 1.08 -1.40 -10.63; Si 4.72 2.50 -9.48; Ti 3.50 1.42 10.25; Si -4.84 2.50 -9.48; Ti 2.36 1.56 -10.63; Ti -2.42 1.56 -10.63; Ti -0.05 4.38 10.25; Si -6.06 -0.47 -9.48; Ti -1.28 -4.51 10.25; Ti -3.69 -1.40 -10.63; Si 1.12 0.50 11.28; Ti 4.73 -1.54 10.25; Ti -4.83 -1.54 10.25; Ti 1.08 4.52 -10.63; Si 7.09 -0.61 9.30; Ti 2.36 -4.36 -10.63; Ti -2.42 -4.37 -10.63; Si 2.32 -2.47 11.28; Si -7.24 -0.61 9.30; Si -2.45 -2.47 11.28; Si -1.28 -0.47 -11.79; Si -3.66 0.50 11.28; Ti -6.06 1.42 10.25; Si 2.32 3.46 11.28; Si -0.06 2.50 -11.79; Si -2.45 3.46 11.28; Si -8.44 0.50 -8.64; Ti 5.86 -1.40 -10.63; Si -0.06 -3.43 -11.79; Si 3.50 -0.47 -11.79; Si 8.28 -0.47 -9.48; Si 5.90 0.50 11.28; Si 4.72 2.50 -11.79; Si -4.84 2.50 -11.79; Si -6.06 -0.47 -11.79; Si -8.44 0.50 11.28; Si 8.28 -0.47 -11.79"}, "run_times": ["relaxations with the learned potential PET-MAD, which propose the guest's sites, 3 runs (96 to 192 atoms): 97 to 281 s each on 16 vCPUs (AMD EPYC, Intel Xeon).", "r²SCAN relaxation, 12 runs (96 to 192 atoms): 70 to 1,439 s each on 8 vCPUs (AMD EPYC, Intel Xeon).", "r²SCAN single point, with a search for lower electronic states, in the DFT code, 2 runs (96 atoms): 284 to 375 s each on 8 vCPUs (AMD EPYC, Intel Xeon).", "PBEsol stresses of the perfect crystal, for its lattice, in the DFT code (6 atoms): 76 s on 16 vCPUs (AMD EPYC).", "PBEsol single point, with a search for lower electronic states, in the DFT code, 2 runs (96 atoms): 219 to 220 s each on 8 vCPUs (AMD EPYC).", "RPBE stresses of the perfect crystal, for its lattice, in the DFT code (6 atoms): 59 s on 16 vCPUs (AMD EPYC).", "RPBE single point, with a search for lower electronic states, in the DFT code, 2 runs (96 atoms): 164 to 182 s each on 8 vCPUs (AMD EPYC, Intel Xeon).", "r²SCAN single point, with a search for lower electronic states, in the DFT code, 2 runs (192 atoms): 32 s each on one H100.", "r²SCAN single point, with a search for lower electronic states, in the DFT code, 4 runs (192 atoms): 38 to 72 s each on one H200.", "PBEsol single point, with a search for lower electronic states, in the DFT code, 3 runs (192 atoms): 20 to 37 s each on one H200.", "PBEsol single point, with a search for lower electronic states, in the DFT code, 2 runs (192 atoms): 21 to 28 s each on one H100.", "RPBE single point, with a search for lower electronic states, in the DFT code (192 atoms): 25 s on one H100.", "RPBE single point, with a search for lower electronic states, in the DFT code, 4 runs (192 atoms): 23 to 33 s each on one H200."]}